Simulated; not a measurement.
{"formula": "Tl3Pu2VS6", "space_group": "C2/m", "property": "orbital make-up of the electronic states", "method": {"name": "r²SCAN, with Löwdin's projections of the states", "program": "our DFT code", "known_error": "In our tests on 61 crystals, our DFT code and VASP agreed within 0.05 eV on a centre and 1 point on a share nine times in ten, but another choice of orbitals often changes a share by 10 to 60% of itself, and typically moves a centre by 0.1 eV, or by 0.3 for an early metal's d and 0.7 for a metal's p."}, "notes": ["Our DFT code projects the states on free atoms' orbitals, made orthogonal by Löwdin's method, and our own script averages over energy, so counts and shares are approximate.", "A shell's centre is the mean energy of the middle 80% of its filled states, over all its element's atoms, and its marks are the means around their 10% and 90% points. Its count includes its share of the bonds, so a formally empty shell has one too.", "In reality the 5f states of Pu are much changed by spin–orbit coupling and by correlation, which are left out, so their figures are only a rough guide.", "Densities of states are of both spins, and are converged to about 5%, except beside narrow peaks and in dips. Those at the Fermi level are averaged over about 0.1 eV, so beside a steep edge they take in its tail.", "The rest of the states lies in shells that aren't named, such as most elements' outer s, or in no orbital, as between the atoms. Most metals' empty p shells aren't projected on, so their neighbours' counts and shares take in part of that weight.", "The d shell of Pu is wide enough to take in part of the neighbours' states, so its weight in the filled states and at the Fermi level can be too high.", "These states are calculated without spin–orbit coupling, which would split Tl 6p.", "The remaining notes are on the crystal's structure and ground state.", "A partly filled 5f shell has several states in r²SCAN, and a calculation can end in one that is up to 0.1 eV per atom above the lowest, with another gap and another ranking of the magnetic orders.", "r²SCAN puts the filled 5f levels of plutonium too high and the empty ones too low, which can close a gap, and then makes its magnetic order unreliable.", "r²SCAN can give a metal moments that are too large, or that the real one lacks, and can choose the wrong order."], "caution": "The crystal's structure or ground state is in some doubt; see the notes after the results.", "values": {"filled_shells": {"Tl 6s": {"electrons_per_atom": 1.8, "centre_eV": -5.14, "lower_mark_eV": -6.8, "upper_mark_eV": -1.9}, "Tl 6p": {"electrons_per_atom": 0.9, "centre_eV": null, "lower_mark_eV": null, "upper_mark_eV": -2.1}, "Pu 6d": {"electrons_per_atom": 2.1, "centre_eV": null, "lower_mark_eV": null, "upper_mark_eV": -2.1}, "Pu 5f": {"electrons_per_atom": 5.3, "centre_eV": -0.82, "lower_mark_eV": -2.3, "upper_mark_eV": -0.3}, "V 3d": {"electrons_per_atom": 3.6, "centre_eV": -1.74, "lower_mark_eV": -4.2, "upper_mark_eV": -0.3}, "S 3p": {"electrons_per_atom": 4.6, "centre_eV": -3.06, "lower_mark_eV": -4.8, "upper_mark_eV": -1.8}}, "states_at_the_fermi_level_per_eV_per_atom": 0.12, "mean_states_per_eV_per_atom_in_ranges_from_the_fermi_level": {"−1.5 to 0 eV": 0.71, "−0.3 to 0 eV": 0.61, "0 to 0.3 eV": 0.21, "0 to 1.5 eV": 0.37}, "shares_at_the_fermi_level_percent": {"V 3d": 45, "Pu 5f": 30, "S 3p": 17, "Pu 6d": 3, "Tl 6p": 3, "Tl 6s": 1, "the rest": 2}, "states_at_the_fermi_level_per_eV_per_atom_of_its_element": {"Tl 6s": 0.003, "Tl 6p": 0.013, "Pu 6d": 0.022, "Pu 5f": 0.22, "V 3d": 0.66, "S 3p": 0.041}}, "structure": {"cell": {"a": 6.843, "b": 11.877, "c": 7.784, "beta": 107.45}, "sites": [["Tl", "2a", 0, 0, 0], ["Tl", "4g", 0, 0.3283, 0], ["Pu", "4h", 0, 0.1656, 0.5], ["V", "2d", 0, 0.5, 0.5], ["S", "4i", 0.2555, 0, 0.7023], ["S", "8j", 0.2167, 0.3479, 0.6883]], "relaxed_in": "r²SCAN", "starting_structure": "a calculated one from the Alexandria database"}, "ground_state": {"method": "r²SCAN", "program": "our DFT code", "energy_above_hull_meV_per_atom": 43, "magnetic_order": "ferromagnetic", "kind_of_order_is_decided_in_this_method": false}, "notes_on_the_results": {"notes": ["Part of Tl 6p lies far down, among the s bands, which pull its lower mark down to −12.8 eV, and can pull its centre too, which comes out at −5.12 eV, so neither is given as a value.", "Part of Pu 6d lies far down, among the s bands, which pull its lower mark down to −13.0 eV, and can pull its centre too, which comes out at −5.48 eV, so neither is given as a value.", "Energies are from the Fermi level, and states are counted down to −12 eV, or −17 for Tl 6s, Tl 6p, Pu 6d, V 3d and S 3p. A shell may have gaps between its marks, so its centre is a mean and needn't be a level. Weight in a distant band can pull a mark far out, and the centre too.", "Within 1.5 eV of the Fermi level the density of states, per eV and atom and averaged over about 0.1 eV, is highest (1.39) at −0.40 eV. It stays above half of that from −0.58 to −0.18 eV. Within 1.5 eV of the Fermi level it is lowest (0.12) at the Fermi level.", "The remaining notes are on the crystal's structure and ground state.", "The ground state's moments on plutonium are the spins alone, without the orbital moments that spin–orbit coupling brings. The real moments on plutonium, and their order, may be quite different, or they may vanish.", "The magnetic order is undecided, since the lowest states are too close to rank with confidence.", "The ground state's bands, in r²SCAN, touch or overlap only slightly, and that functional can close a real gap.", "Spin–orbit coupling takes the ground state's density of states at the Fermi level from 0.12 to 0.44 per eV per atom."]}, "run_times": {"this_property": ["Our DFT code, r²SCAN single point with density of states (12 atoms, 180 k-points, 1,296-point k-mesh for the density of states, spin-polarised): 4.1 min on 16 vCPUs (Intel Xeon)."]}}